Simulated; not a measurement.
{"property": "binding energies and charge levels of a defect pair", "host": "In₀.₅Ga₀.₅As, with In and Ga in alternate (001) planes (the real alloy is mostly random)", "formula": "InGaAs2", "space_group": "P-4m2", "defect": "S on a site of As next to a vacancy of In", "symbol": "S_As–v_In", "method": "The defects' values and the gaps are calculated by DFT, and not measured. The main ones are the hybrid HSE06's, with r²SCAN's beside them where those were obtained. The program is the DFT code (and for some runs version 0.2.0), a plane-wave PAW code, at 420 eV, with one mean-value k-point in each supercell. In every functional the cell is held at r²SCAN's lattice, and the host's sites and the distances between them are r²SCAN's. At each charge r²SCAN relaxed many starts in the small cell (sites, bonds made or broken, spins and random moves), and the best of those in the main cell. HSE06 then relaxed the best few at the charges that might be stable, with further starts where a carrier might settle on one atom. In the main cell the lowest states' energies add r²SCAN's change from that k-point to a 2×2×2 mesh. Charged cells have Kumagai and Oba's correction (Phys. Rev. B 89, 195205), by our own code, with the static permittivity. Band edges are the perfect crystal's in the same functional, a hybrid's from a coarse mesh plus r²SCAN's change to a fine one, and they aren't shifted to the measured gap. As a check of the size, r²SCAN's lowest structures were relaxed again in the large cell. There is no spin–orbit coupling, dispersion term or vibrational energy. Each run's spin is collinear and fixed. Open shells with no net spin were tried only on dangling bonds in a covalent crystal, or where some moments had turned over by themselves. Holes on separate anions were mostly tried only with parallel spins, so their net spin is undecided.", "known_error": "Against 60 measured levels of pairs, most of them in Si and none a deep one in an oxide, this method's HSE06 missed by 0.09 eV on average and by at most 0.42, so close levels or spins may be in the wrong order, and 14 of the 60 came out metastable or at or beyond a band's edge. Against 18 measured binding energies HSE06 missed by 0.21 eV on average and by at most 0.74, nearly always binding too strongly. Other functionals' values weren't checked against measurements. Levels in wide-gap oxides and nitrides are probably less sure, since they move with the share of exact exchange. The large cell moved about 95% of r²SCAN's levels and bindings by 0.09 eV or less, though it tends to move a layered host's further. Searching 61 defects again, with three times the random moves, found a lower state in HSE06 for 5 of them, by 0.2 to 0.5 eV, and at 7 of 183 stable charges.", "definitions": "The two parts are nearest neighbours of their kinds of site, and an interstitial lies beside its partner or on an atom beside it. A binding energy is the separate parts' energy less the pair's, so it's positive where they attract. At a fixed charge the parts share it in the cheapest way that their counted states allow, which may leave a hole (h⁺) or an electron (e⁻) to the crystal. At a given Fermi level each has its own stable charge, and electrons come and go at that level. A neutral defect is the lowest of its neutral state and its charged ones with their carriers given to the crystal, at the band's edge or self-trapped. Each charge has the lowest sites, shape and spin that were found for it, so a level may join states on unlike sites. Levels are thermodynamic. Stable charges, structures and unlabelled values are HSE06's. A level at or just beyond an edge is of a localised state, and may lie inside the real gap, above all where HSE06's is too narrow. Another functional's values are for the same charges, from its own valence band, and may lie outside its own gap. They're left out where no such state was obtained in it, or its lowest isn't counted. A state isn't counted if a carrier has over 30% of its weight spread on the far half of the atoms, so shallow, hydrogen-like levels are missing, and such a donor or acceptor shows as charged across the gap. Nor is one in which the host breaks down at an extreme charge, by joining its anions with more holes than the parts bring or by further atoms leaving their sites, though most that have a milder charge's shape do count, as do most pairs with v_O at +2. Such states weren't searched in full. A state's energy is its cell's less the perfect cell's, with its electrons exchanged at the valence band's top and no reservoir for its atoms. Its nearest atoms are in Å from its middle. An atom's moment is the spin in its share of the cell, which can be a neighbour's dangling bond's. A small v is a vacancy.", "notes_with_values_in_HSE06_unless_they_name_another_method": ["Some of these results are doubtful; see the notes after them."], "band_gap_eV": {"HSE06": 0.63, "r2SCAN": 0.29}, "binding_energies": {"at_fixed_charge": [{"reaction": "S_As(+1) + v_In(-1) → S_As–v_In(0)", "binding_eV": {"HSE06": 0.72, "r2SCAN": 0.66, "r2SCAN_in_the_large_cell": 0.63}}, {"reaction": "S_As(+1) + v_In(-2) → S_As–v_In(-1)", "binding_eV": {"HSE06": 1.03, "r2SCAN": 0.98, "r2SCAN_in_the_large_cell": 0.98}}, {"reaction": "S_As(+1) + v_In(-2) + e⁻ → S_As–v_In(-2)", "binding_eV": {"HSE06": 1.18}}], "by_fermi_level_in_HSE06": [{"fermi_level": "the valence band's top", "reaction": "S_As(+1) + v_In(0) + e⁻ → S_As–v_In(0)", "binding_eV": {"HSE06": 0.66}}, {"fermi_level": "mid-gap", "reaction": "S_As(+1) + v_In(-1) + e⁻ → S_As–v_In(-1)", "binding_eV": {"HSE06": 0.89}}, {"fermi_level": "the conduction band's bottom", "reaction": "S_As(+1) + v_In(-2) + e⁻ → S_As–v_In(-2)", "binding_eV": {"HSE06": 1.18}}], "between_neutral_defects_in_HSE06": {"binding_eV": {"HSE06": 1.28}, "with_their_carriers_in_the_crystal": ["S_As(+1)"]}, "further_apart_in_r2SCAN": {"charge": -2, "about": "Some pairings beyond nearest neighbours, on the nearest pair's kinds of site, each relaxed once at its spin, with no search. A negative energy means that it's bound more strongly.", "pairings": [{"sites_apart_Å": 4.8, "energy_above_the_nearest_pair_eV": {"r2SCAN": 0.45}}, {"sites_apart_Å": 4.91, "energy_above_the_nearest_pair_eV": {"r2SCAN": 0.48}}]}}, "stable_charges_in_HSE06": [0, -1, -2], "charge_transition_levels": [{"transition": "(0/-1)", "above_valence_band_eV": {"HSE06": 0.15, "r2SCAN": -0.01, "r2SCAN_in_the_large_cell": -0.02}, "below_conduction_band_in_HSE06_eV": 0.48}, {"transition": "(-1/-2)", "above_valence_band_eV": {"HSE06": 0.48, "r2SCAN": 0.34, "r2SCAN_in_the_large_cell": 0.34}, "below_conduction_band_in_HSE06_eV": 0.15}], "parts_alone": {"S_As": {"stable_charges_in_HSE06": [1], "charge_transition_levels": []}, "v_In": {"stable_charges_in_HSE06": [0, -1, -2], "charge_transition_levels": [{"transition": "(0/-1)", "above_valence_band_eV": {"HSE06": 0.07}, "below_conduction_band_in_HSE06_eV": 0.56}, {"transition": "(-1/-2)", "above_valence_band_eV": {"HSE06": 0.46, "r2SCAN": 0.32, "r2SCAN_in_the_large_cell": 0.33}, "below_conduction_band_in_HSE06_eV": 0.17}], "levels_at_or_just_beyond_an_edge_in_HSE06": [{"transition": "(-2/-3)", "above_valence_band_eV": {"HSE06": 0.65, "r2SCAN": 0.5, "r2SCAN_in_the_large_cell": 0.5}, "below_conduction_band_in_HSE06_eV": -0.02}]}}, "states": [{"method": "HSE06, with r²SCAN's change to the finer mesh in its energy", "charge": 1, "stable_for_fermi_levels_eV": null, "net_spin_μB": 1, "structure": "One As lies between the sites, with 2 As at 2.59 to 3.06 Å, 1 Ga at 2.61 Å and 1 In at 2.82 Å. One S lies on a 4-fold site of As, with 2 Ga at 2.39 to 2.40 Å and 1 In at 2.55 Å. A 4-fold site of In is empty, 1.45 Å from the As and 2.66 Å from the S. A 4-fold site of As is empty, 1.39 Å from the As and 4.39 Å from the S. The two empty sites are 2.62 Å apart. Those two atoms are 3.73 Å apart. Its largest moments, in μB, are 0.34 on As, 0.17 on As and 0.10 on In.", "energy_eV": {"HSE06": 9559.049}, "of_which_Kumagai_Oba_correction_eV": -0.016}, {"method": "HSE06, with r²SCAN's change to the finer mesh in its energy", "charge": 0, "stable_for_fermi_levels_eV": [0.0, 0.15], "net_spin_μB": 2, "structure": "One S lies on a 4-fold site of As, with 2 Ga at 2.39 Å and 1 In at 2.57 Å. A 4-fold site of In is empty, 2.64 Å from the S. Its largest moments, in μB, are 0.63 on As, 0.31 on As and 0.31 on As.", "energy_eV": {"HSE06": 9558.851}, "of_which_Kumagai_Oba_correction_eV": 0, "nearest_atoms": ["S 0.00 1.03 0.83", "As 1.72 -1.06 -2.33", "As -1.73 -1.06 -2.33", "Ga -2.00 1.09 2.14", "Ga 2.00 1.09 2.14", "In 0.00 3.05 -0.76", "As 0.00 -3.08 0.75"], "next_state_found": {"method": "HSE06, with r²SCAN's change to the finer mesh in its energy", "higher_by_eV": {"HSE06": 0.04}, "net_spin_μB": 0, "structure": "One S lies on a 4-fold site of As, with 2 Ga at 2.39 Å and 1 In at 2.56 Å. A 4-fold site of In is empty, 2.67 Å from the S."}}, {"method": "HSE06, with r²SCAN's change to the finer mesh in its energy", "charge": -1, "stable_for_fermi_levels_eV": [0.15, 0.48], "net_spin_μB": 1, "structure": "One S lies on a 4-fold site of As, with 2 Ga at 2.39 Å and 1 In at 2.56 Å. A 4-fold site of In is empty, 2.67 Å from the S. Its largest moments, in μB, are 0.47 on As and 0.13 on As.", "energy_eV": {"HSE06": 9559.0}, "of_which_Kumagai_Oba_correction_eV": 0.17, "nearest_atoms": ["S -1.05 0.00 -0.83", "As 1.06 1.64 2.31", "As 2.77 -0.02 -0.56", "Ga -1.06 -2.00 -2.15", "Ga -1.06 2.00 -2.14", "As 1.07 -1.81 2.41", "In -3.04 0.02 0.77"], "next_state_found": {"method": "HSE06, with r²SCAN's change to the finer mesh in its energy", "higher_by_eV": {"HSE06": 0.13}, "net_spin_μB": 1, "structure": "One S lies on a 4-fold site of As, with 2 Ga at 2.39 Å and 1 In at 2.58 Å. A 4-fold site of In is empty, 2.64 Å from the S. Its largest moments, in μB, are 0.65 on As."}}, {"method": "HSE06, with r²SCAN's change to the finer mesh in its energy", "charge": -2, "stable_for_fermi_levels_eV": [0.48, 0.63], "net_spin_μB": 0, "structure": "One S lies on a 4-fold site of As, with 2 Ga at 2.39 Å and 1 In at 2.56 Å. A 4-fold site of In is empty, 2.67 Å from the S.", "energy_eV": {"HSE06": 9559.481}, "of_which_Kumagai_Oba_correction_eV": 0.491, "nearest_atoms": ["S -1.04 0.00 -0.83", "As 2.76 0.01 -0.55", "As 1.06 1.71 2.24", "As 1.06 -1.72 2.26", "Ga -1.05 2.01 -2.13", "Ga -1.05 -2.01 -2.13", "In -3.03 0.00 0.79"]}], "search": {"charges_tried": [-4, -3, -2, -1, 0, 1, 2], "r2SCAN_relaxations_in_the_small_cell": 310, "r2SCAN_relaxations_in_the_main_cell": 70, "HSE06_relaxations": 11}, "host_crystal": {"lattice": "relaxed in r²SCAN", "primitive_cell_Å": ["4.1527 0.0000 0.0000", "0.0000 4.1527 0.0000", "0.0000 0.0000 5.9236"], "atoms_Å": ["In 0.0000 0.0000 0.0000", "Ga 2.0764 2.0764 2.9618", "As 0.0000 2.0764 1.5987", "As 2.0764 0.0000 4.3249"], "static_permittivity_in_r2SCAN_xx_yy_zz": [13.7, 13.7, 13.3], "supercells": {"small": {"atoms": 64, "nearest_image_Å": 11.7}, "main": {"atoms": 216, "nearest_image_Å": 17.6, "matrix": [[3, -3, 0], [3, 3, 0], [0, 0, 3]], "k_point": [0.23, -0.23, -0.25]}, "large": {"atoms": 408, "nearest_image_Å": 24.2}}}, "notes_on_the_results": {"notes_with_values_in_HSE06_unless_they_name_another_method": ["S_As–v_In(0) has another spin within 0.1 eV, so its spin is undecided.", "S_As–v_In(+2) has a state in which atoms of the host have joined or left their sites, which isn't counted, whether the host or a guest holds the further holes. It would lie under the less positive charges for a Fermi level below 0.08 eV.", "In r²SCAN, at some Fermi levels, the atoms of v_In are lower as another defect of charge +1, which isn't counted. There: One As lies on a 4-fold site of In, with 3 As at 2.48 to 2.54 Å. A 4-fold site of As is empty, 2.52 Å from the As. Of the host's other atoms, these have drawn together: In–Ga from 4.17 to 3.00 Å."]}, "run_times": ["search of many r²SCAN relaxations, four at a time, in the small cell, 12 runs (63 to 64 atoms): 1,247 to 2,970 s each on 16 vCPUs (AMD EPYC).", "r²SCAN relaxation, in the main cell, 73 runs: 7 to 25 s each on one H100.", "HSE06 band edges, in the primitive cell (4 atoms): 13 s on 32 vCPUs (AMD EPYC).", "r²SCAN band edges, in the primitive cell, 2 runs (4 atoms): 5 to 14 s each on 32 vCPUs (AMD EPYC).", "HSE06 relaxation, in the main cell, 12 runs: 20 to 66 s each on one H100.", "r²SCAN single point, in the main cell on 2×2×2 k-points, 17 runs: 12 to 23 s each on one H100.", "r²SCAN single point, in the main cell, 6 runs: 5 to 10 s each on one H100.", "r²SCAN relaxation, in the large cell, 4 runs: 15 to 38 s each on one H100."]}